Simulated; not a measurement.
{"formula": "CaAgSbTe3", "space_group": "P2_1/m", "property": "point defect", "of": {"defect": "Ag vacancy"}, "method": {"name": "HSE06 supercell at one k-point, with the atoms held where r²SCAN+rVV10 left them after a search in PBEsol, and corrected for its size", "program": "VASP 6.6.1, with our DFT code for the band gap and the permittivities, and pydefect 0.10.1 for the correction"}, "notes": ["Charges from +1 to −1 were calculated, in a supercell of 48 atoms whose images lie 11.6 Å apart. There, at one mean-value k-point, away from Γ, VASP relaxed seven defect structures with PBEsol, and then, with r²SCAN+rVV10, the best at each charge that the defect held. A relaxation stops, often at its first step in the second functional, once it is predicted to gain under 4 meV more in the first or 8 meV in the second, and that gain is counted. One that runs out of steps may have up to 50 meV left. The size correction (after Kumagai and Oba) uses a static permittivity of 28 to 100 by axis.", "A shallow level's depth isn't the hybrid's own, since the model takes its mass and permittivity from the study in r²SCAN.", "The remaining notes are on the crystal's structure and ground state.", "r²SCAN+rVV10 puts Cu's and Ag's filled d levels too high, so such a compound's gap is typically 0.6 to 1.1 eV too narrow, and can close.", "With spin–orbit coupling a gap in r²SCAN+rVV10 is usually too narrow, so it needn't be nearer the real one than the gap without."], "caution": "Some of these results are doubtful; see the notes after them.", "structure": {"cell": {"a": 8.771, "b": 4.334, "c": 9.632, "beta": 102}, "sites": [["Ag", "2e", 0.0758, 0.25, 0.0797], ["Ca", "2e", 0.1802, 0.25, 0.7575], ["Sb", "2e", 0.6698, 0.25, 0.6532], ["Te", "2e", 0.0972, 0.25, 0.3831], ["Te", "2e", 0.5792, 0.25, 0.3379], ["Te", "2e", 0.7372, 0.25, 0.9901]], "relaxed_in": "r²SCAN+rVV10", "starting_structure": "a calculated one from the Alexandria database"}, "values": {"host_band_gap_eV": 1.22, "stable_charges": [0, -1], "transition_levels": [{"charges": "0/-1", "above_valence_band_eV": 0.0, "below_conduction_band_eV": 1.22, "kind": "shallow acceptor"}]}, "ground_state": {"method": "r²SCAN+rVV10", "program": "our DFT code", "energy_above_hull_meV_per_atom": 73, "magnetic_order": "none"}, "notes_on_the_results": {"notes": ["VASP then ran HSE06 on two of the defect's structures and on the perfect cell, with the atoms held. Those are the states that were stable in r²SCAN or might become so, and the hybrid hasn't tested any other charge. The valence-band top is the perfect cell's highest level, moved by r²SCAN's step from its k-point to the true top, and the gap of 1.2 eV is HSE06's by our DFT code. These values leave out spin–orbit coupling, which narrows the ground state's gap by 0.22 eV.", "As the Fermi level rises through the gap, the defect's charge goes from 0 to −1. (0/−1) is shallow: no deeper state of its hole was found, and a hydrogen-like model with a calculated band mass of 0.52 free-electron masses binds it by under 0.01 eV. No positive state was found to be stable in the gap.", "Counting from the valence-band top, the study from r²SCAN+rVV10's energies, in the same gap, has (0/−1) shallow, under 0.01 eV from the valence-band top by a hydrogen-like model.", "At a charge of −1, its 2 nearest Ag (at first 2.82 Å away) move about 0.15 Å inwards, its 4 nearest Te (at first 2.88 to 2.92 Å away) move by under 0.05 Å on average, and its nearest Ca (at first 3.41 Å away) moves about 0.1 Å inwards.", "In HSE06 some of the charge is in a band at a charge of 0, so that state is left out.", "These further numbers aren't settled. A state at a charge of 0 isn't counted, since some of the charge is in a band. If it is counted, then by HSE06's own states, at 0 and −1, (0/−1) lies 0.08 eV inside the valence band. The energy of so spread a hole depends on the cell. At its one k-point, the perfect crystal's highest filled level lies 0.27 eV below the valence-band top, and the hole gains up to 0.09 eV by exchange with itself."], "on_the_method": {"known_error": "This sort of defect wasn't checked systematically, but donors' levels deeper than 0.1 eV were 0.3 eV from measured ones on average, and anion vacancies' 0.5 eV."}}, "run_times": {"this_property": ["Our DFT code, r²SCAN single point, 2 runs (12 atoms): 12 s (30 k-points) and 23 s (120 k-points) on 4 vCPUs (AMD EPYC).", "Our DFT code, r²SCAN single point with band energies (12 atoms, 72 k-points, bands at 92 k-points): 21 s on 16 vCPUs (AMD EPYC).", "Our DFT code, r²SCAN single point with band energies, 3 runs (12 atoms): from 26 s (72 k-points, bands at 21 k-points) to 33 s (70 k-points, bands at 4 k-points) on 4 vCPUs, summing to 88 s.", "Our DFT code, HSE06 single point with band energies (12 atoms, 48 k-points, bands at 4 k-points): 3.1 min on 16 vCPUs (AMD EPYC).", "Our DFT code, HSE06 single point (12 atoms, 48 k-points): 1.9 min on 16 vCPUs (AMD EPYC).", "Our DFT code, r²SCAN DFPT Γ-point phonons, permittivity and Born charges with their ground state (12 atoms, 72 k-points, 216-point k-mesh for the density and further k-points of its own for the field's response): 8.4 min on 16 vCPUs (Intel Xeon).", "pydefect, finite-size charge corrections, 7 runs: 2 to 4 s each on 4 vCPUs, summing to 20 s.", "Its runs, timed or not, include those on the perfect crystal, and the semilocal search for the defect's structures."]}}